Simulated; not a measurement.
{"material": "amorphous SiO₂/largely crystalline HfO₂ with an oxide layer of 50% La and 50% Pa", "family": "dipole layers between amorphous silica and largely crystalline hafnia", "design": {"dopant": "La", "codopant": "Pa", "share": 50}, "added_cations_1e14_per_cm2": {"La": 3.63, "Pa": 3.63}, "method": "Learned potentials made this structure. NEP89 quenched the two films, and PET-MAD relaxed them, and then, with every mass set to 25 u, melted the middle of the stack at 5000 K, held it at 3200 K for 4.5 ps, cooled it to 1400 K in 9 ps and then to 100 K, and relaxed it. r²SCAN at 500 eV (PAW, Γ point, dipole correction) then relaxed it for up to 12 steps, towards 0.12 eV/Å. Atoms tagged 0 stayed where the potentials put them, and those tagged 2 moved as one body. The undoped stacks' and crystalline oxides' values were calculated beforehand in the DFT code, with the same PAW files. A threshold shift is the vacuum step of a blank, which is the same stack with a layer of HfO₂, less this stack's.", "check_against_measurements": "This method missed its check: for six elements, differences between mean shifts were 0.32 V off, where 0.25 was allowed and predicting no change gives 0.44. That supports a large change's direction, and not its size. The other quantities are unchecked. No measured shift was compared for Pa.", "limits": "There is no silicon channel, gate metal or fixed charge, and the layer was put at the interface by hand. The potentials have no explicit long-range electrostatics. PET-MAD's energies favour large dipoles more than r²SCAN's do, so it probably exaggerates differences between layers. The slab's free faces can set its gap. The melt's height is fixed by an assumed volume for each oxide, which the added thickness mostly repeats.", "note": "This is one small glass. Its step scatters from glass to glass by 0.6 to 1.2 V, depending on the layer, so only the mean of many is a prediction. A state's shares are as the DFT code divides it among the atoms, and another division would give other shares.", "zero_of_the_shifts": "The blank only adds HfO₂ to HfO₂, which should shift nothing, yet its vacuum step lies 0.26 ± 0.05 V from that of the stack with no layer, for an unknown cause. So the zero of these shifts is unsure by about that much, and those from the blank were mostly more negative than the measured ones.", "threshold_shift_of_all_cells_V": {"mean": -0.387, "standard_error": 0.07, "cells": 128, "mean_from_the_stack_with_no_layer": -0.122}, "r2SCAN": {"vacuum_step_hafnia_less_silica_eV": -1.011, "slab_gap_eV": 3.174, "highest_filled_state_shares": {"Si": 0.01, "O": 0.89, "Hf": 0.02, "La": 0.01, "Pa": 0.07}, "lowest_empty_state_shares": {"Si": 0.0, "O": 0.15, "Hf": 0.01, "La": 0.0, "Pa": 0.84}, "threshold_shift_V": -1.071, "largest_force_left_eV_per_angstrom": 0.114, "dopants": {"La": {"effective_coordination_number": 5.3, "oxygen_bond_angstrom": 2.443, "share_of_its_oxygens_on_Si": 0.62, "share_of_its_oxygens_on_Hf": 0.44}, "Pa": {"effective_coordination_number": 5.14, "oxygen_bond_angstrom": 2.159, "share_of_its_oxygens_on_Si": 0.27, "share_of_its_oxygens_on_Hf": 0.68}}, "Si_O_Si_bridges": 39, "oxygens_on_one_Si": 18, "O_O_bonds": 0}, "structure_from_the_learned_potentials": {"cell_angstrom": [10.5, 10.5, 30.0], "elements": "Si Si Si O O Si O Si O O O O O Si O Si O Si O O O Si O O Si O O O O O Si Si Si O Si Si O Si O O O O Si O Si O O O O O Si Si O O O Si Si O O O Si O O Si O O O O O O O O Hf O O O Hf O O O O O O O O O O O Hf Hf O O O O Hf O Hf Hf Hf Hf Hf O O O O Hf O Hf O Hf Hf O O O O Hf O O Hf O Hf Hf Hf O O Hf Hf O Hf Hf O O O O Hf O O O O O O O O O O La O O O La Pa La Pa O O O La O O O O O Pa O O Pa O O", "tags": "100000100111101010100010000011111100110000011010001111111110111101101000122212212212222111111221112121211212122211211122211221112212212111221221111111111111111111111111", "positions_angstrom": [[3.802, 5.956, 12.283], [4.351, 6.326, 9.078], [2.448, 8.462, 8.229], [2.838, 4.144, 6.389], [7.627, 9.33, 5.531], [5.653, 1.527, 7.978], [5.072, 0.813, 9.295], [7.677, 0.293, 6.225], [6.146, 0.677, 6.659], [8.276, 5.609, 12.592], [2.682, 5.948, 15.645], [3.926, 6.242, 10.64], [5.323, 5.504, 12.686], [7.079, 5.138, 6.331], [0.44, 7.84, 12.902], [1.261, 4.443, 6.639], [1.845, 3.432, 10.59], [0.442, 7.311, 6.58], [4.212, 9.571, 11.188], [1.574, 8.473, 6.845], [0.241, 3.421, 5.837], [9.214, 2.897, 6.154], [7.544, 3.498, 11.323], [8.537, 1.519, 5.495], [8.112, 7.9, 6.161], [5.745, 7.101, 8.919], [7.882, 7.853, 7.782], [10.353, 6.924, 8.03], [9.768, 4.32, 10.439], [8.42, 8.593, 12.693], [0.334, 7.297, 9.561], [7.899, 1.894, 11.418], [9.856, 8.617, 11.979], [1.081, 6.029, 10.23], [7.291, 6.694, 8.771], [4.309, 4.074, 7.067], [10.251, 4.371, 13.776], [7.83, 0.998, 17.322], [3.362, 9.729, 8.577], [4.557, 2.524, 7.38], [8.149, 4.062, 5.77], [8.451, 0.153, 7.643], [8.473, 1.536, 8.512], [9.692, 7.93, 10.497], [3.845, 10.469, 9.925], [7.405, 5.312, 7.923], [1.445, 8.459, 9.493], [3.285, 7.091, 8.143], [7.002, 2.208, 8.581], [9.685, 7.836, 5.727], [5.266, 1.391, 12.898], [8.401, 4.906, 11.147], [7.773, 6.156, 10.225], [3.776, 7.452, 12.967], [6.499, 1.12, 11.792], [3.81, 4.82, 15.994], [10.385, 0.867, 12.834], [8.723, 1.322, 10.107], [7.41, 0.692, 18.95], [4.376, 4.826, 8.502], [2.429, 2.127, 11.384], [2.562, 5.05, 12.768], [1.267, 1.822, 12.565], [0.802, 4.474, 9.876], [0.984, 4.418, 8.258], [2.546, 0.916, 10.331], [4.885, 0.021, 13.761], [9.368, 2.627, 7.752], [5.355, 4.909, 20.808], [7.318, 6.586, 5.597], [1.026, 5.926, 6.001], [5.529, 4.662, 6.142], [0.908, 9.976, 20.103], [3.861, 6.553, 22.683], [6.348, 1.307, 24.442], [3.861, 10.053, 22.684], [1.402, 6.769, 17.013], [6.39, 6.554, 22.485], [1.143, 6.549, 22.506], [2.673, 6.322, 18.739], [6.347, 4.805, 24.439], [3.548, 1.299, 24.503], [0.178, 5.24, 16.215], [8.788, 8.301, 24.505], [1.102, 4.8, 24.462], [6.348, 8.31, 24.435], [9.117, 3.046, 22.691], [7.923, 8.014, 17.359], [6.154, 9.987, 20.202], [4.791, 10.368, 15.894], [5.067, 8.237, 20.79], [10.499, 4.907, 20.875], [5.316, 5.321, 15.991], [6.39, 10.06, 22.481], [2.399, 6.55, 24.086], [3.542, 3.65, 14.902], [1.289, 6.544, 20.401], [6.387, 7.05, 16.595], [10.235, 1.298, 22.985], [3.863, 4.645, 19.346], [7.64, 10.051, 24.07], [0.228, 1.329, 20.805], [1.144, 10.051, 22.505], [5.479, 3.454, 18.703], [2.487, 4.902, 20.794], [2.399, 3.049, 24.085], [5.4, 1.277, 20.839], [10.232, 4.798, 22.988], [5.28, 6.658, 18.616], [7.64, 6.551, 24.072], [2.399, 10.05, 24.086], [9.117, 10.049, 22.689], [0.52, 3.411, 18.446], [4.929, 8.44, 16.541], [6.392, 3.049, 22.483], [1.064, 3.216, 20.424], [2.552, 9.961, 15.237], [4.846, 9.906, 18.77], [7.64, 3.048, 24.072], [3.548, 8.3, 24.502], [4.979, 4.803, 22.966], [3.81, 8.24, 18.704], [6.42, 6.663, 20.35], [1.145, 3.045, 22.503], [3.863, 3.052, 22.687], [9.01, 7.871, 18.991], [2.422, 2.238, 17.605], [9.013, 1.694, 12.609], [4.978, 8.304, 22.964], [4.98, 1.303, 22.965], [1.616, 0.564, 18.412], [1.104, 8.302, 24.463], [8.786, 4.798, 24.503], [2.883, 2.809, 19.557], [10.233, 8.301, 22.988], [7.985, 5.988, 19.319], [10.263, 9.372, 18.602], [10.366, 8.183, 20.84], [1.104, 1.302, 24.462], [8.79, 1.297, 24.504], [5.888, 2.427, 13.927], [9.118, 6.55, 22.693], [3.546, 4.802, 24.5], [2.352, 8.507, 20.165], [1.238, 2.33, 15.941], [6.215, 7.857, 12.558], [3.876, 2.061, 12.182], [2.295, 8.537, 17.427], [0.075, 6.5, 18.628], [2.487, 9.275, 12.998], [0.716, 10.179, 16.367], [9.378, 6.736, 14.49], [6.768, 2.798, 20.037], [7.554, 8.457, 20.249], [7.974, 5.372, 16.397], [6.617, 0.439, 16.406], [6.713, 4.405, 14.186], [0.022, 10.128, 11.77], [9.255, 0.398, 16.802], [8.618, 3.41, 19.776], [6.902, 7.192, 14.637], [3.892, 1.303, 16.795], [1.496, 3.91, 14.38], [0.211, 8.046, 15.961], [8.017, 2.633, 17.279], [9.234, 4.412, 17.798], [0.081, 0.213, 14.271], [3.295, 4.171, 17.391]]}, "structure_after_r2SCAN": {"cell_angstrom": [10.5, 10.5, 30.0], "elements": "Si Si Si O O Si O Si O O O O O Si O Si O Si O O O Si O O Si O O O O O Si Si Si O Si Si O Si O O O O Si O Si O O O O O Si Si O O O Si Si O O O Si O O Si O O O O O O O O Hf O O O Hf O O O O O O O O O O O Hf Hf O O O O Hf O Hf Hf Hf Hf Hf O O O O Hf O Hf O Hf Hf O O O O Hf O O Hf O Hf Hf Hf O O Hf Hf O Hf Hf O O O O Hf O O O O O O O O O O La O O O La Pa La Pa O O O La O O O O O Pa O O Pa O O", "tags": "100000100111101010100010000011111100110000011010001111111110111101101000122212212212222111111221112121211212122211211122211221112212212111221221111111111111111111111111", "positions_angstrom": [[3.883, 6.174, 12.252], [4.351, 6.326, 9.078], [2.448, 8.462, 8.229], [2.838, 4.144, 6.389], [7.627, 9.33, 5.531], [5.653, 1.527, 7.978], [5.094, 0.81, 9.286], [7.677, 0.293, 6.225], [6.146, 0.677, 6.659], [8.444, 5.728, 12.566], [2.965, 6.47, 15.408], [3.911, 6.331, 10.614], [5.412, 5.803, 12.672], [7.079, 5.138, 6.331], [0.472, 8.103, 12.69], [1.261, 4.443, 6.639], [1.987, 3.575, 10.515], [0.442, 7.311, 6.58], [4.232, 9.675, 11.183], [1.574, 8.473, 6.845], [0.241, 3.421, 5.837], [9.214, 2.897, 6.154], [7.576, 3.633, 11.293], [8.537, 1.519, 5.495], [8.112, 7.9, 6.161], [5.745, 7.101, 8.919], [7.882, 7.853, 7.782], [10.353, 6.924, 8.03], [9.839, 4.3, 10.468], [8.464, 8.913, 12.542], [0.3, 7.373, 9.54], [7.974, 2.043, 11.375], [9.876, 8.894, 11.79], [1.015, 6.109, 10.244], [7.291, 6.694, 8.771], [4.309, 4.074, 7.067], [10.354, 4.495, 13.719], [8.074, 1.554, 17.068], [3.362, 9.729, 8.577], [4.557, 2.524, 7.38], [8.149, 4.062, 5.77], [8.451, 0.153, 7.643], [8.473, 1.536, 8.512], [9.65, 8.14, 10.359], [3.836, 10.515, 9.894], [7.405, 5.312, 7.923], [1.452, 8.491, 9.486], [3.285, 7.091, 8.143], [7.002, 2.208, 8.581], [9.685, 7.836, 5.727], [5.382, 1.583, 12.794], [8.5, 4.998, 11.137], [7.9, 6.204, 10.176], [3.771, 7.676, 12.896], [6.582, 1.252, 11.693], [3.999, 5.288, 15.795], [10.479, 1.08, 12.704], [8.776, 1.399, 10.095], [7.642, 1.304, 18.705], [4.376, 4.826, 8.502], [2.523, 2.261, 11.302], [2.633, 5.251, 12.684], [1.348, 2.028, 12.461], [0.842, 4.545, 9.867], [0.984, 4.418, 8.258], [2.578, 1.013, 10.284], [5.141, 0.173, 13.641], [9.368, 2.627, 7.752], [5.686, 5.424, 20.547], [7.318, 6.586, 5.597], [1.026, 5.926, 6.001], [5.529, 4.662, 6.142], [1.198, 10.51, 19.876], [4.185, 7.118, 22.41], [6.672, 1.872, 24.169], [4.185, 10.618, 22.412], [1.668, 7.265, 16.741], [6.715, 7.118, 22.213], [1.468, 7.114, 22.234], [2.932, 6.866, 18.487], [6.671, 5.37, 24.167], [3.873, 1.864, 24.23], [0.475, 5.65, 16.013], [9.112, 8.866, 24.233], [1.427, 5.365, 24.19], [6.672, 8.875, 24.163], [9.442, 3.611, 22.418], [8.214, 8.48, 17.038], [6.411, 10.549, 19.895], [5.041, 10.798, 15.777], [5.361, 8.796, 20.509], [10.785, 5.458, 20.597], [5.53, 5.707, 15.853], [6.714, 10.625, 22.209], [2.724, 7.115, 23.813], [3.668, 4.05, 14.803], [1.559, 7.095, 20.134], [6.629, 7.44, 16.437], [10.559, 1.863, 22.713], [4.138, 5.222, 19.1], [7.965, 10.616, 23.797], [0.538, 1.877, 20.557], [1.469, 10.616, 22.232], [5.72, 4.003, 18.429], [2.783, 5.475, 20.55], [2.724, 3.614, 23.813], [5.687, 1.833, 20.569], [10.556, 5.363, 22.715], [5.516, 7.118, 18.419], [7.965, 7.116, 23.8], [2.724, 10.615, 23.814], [9.441, 10.614, 22.416], [0.787, 3.905, 18.207], [5.172, 8.843, 16.377], [6.716, 3.614, 22.21], [1.36, 3.761, 20.168], [2.817, 10.472, 15.079], [5.13, 10.42, 18.442], [7.964, 3.612, 23.799], [3.872, 8.865, 24.229], [5.303, 5.368, 22.694], [4.068, 8.742, 18.453], [6.713, 7.224, 20.098], [1.469, 3.61, 22.231], [4.187, 3.617, 22.414], [9.29, 8.412, 18.678], [2.77, 2.696, 17.433], [9.084, 1.884, 12.574], [5.302, 8.869, 22.691], [5.304, 1.868, 22.693], [1.981, 1.033, 18.25], [1.428, 8.867, 24.19], [9.111, 5.362, 24.231], [3.178, 3.348, 19.365], [10.558, 8.866, 22.715], [8.248, 6.531, 19.039], [10.562, 9.909, 18.332], [10.639, 8.719, 20.564], [1.428, 1.867, 24.19], [9.114, 1.862, 24.232], [5.951, 2.652, 13.811], [9.442, 7.115, 22.421], [3.871, 5.367, 24.228], [2.632, 9.041, 19.927], [1.482, 2.498, 15.848], [6.144, 8.384, 12.551], [3.963, 2.172, 12.094], [2.527, 9.044, 17.208], [0.322, 7.005, 18.348], [2.491, 9.515, 12.986], [0.963, 10.67, 16.225], [9.468, 7.161, 14.345], [6.979, 3.4, 19.816], [7.817, 9.026, 19.898], [8.227, 5.844, 16.182], [6.892, 0.905, 16.172], [6.852, 4.64, 14.093], [0.074, 10.386, 11.587], [9.506, 0.941, 16.605], [8.851, 3.936, 19.483], [7.04, 7.587, 14.491], [4.266, 1.841, 16.626], [1.607, 4.198, 14.31], [0.499, 8.502, 15.682], [8.265, 3.187, 16.961], [9.519, 4.925, 17.589], [0.263, 0.38, 14.105], [3.441, 4.705, 17.206]]}, "run_times": ["melt and quench of 2 cells with the learned potential PET-MAD, 64 runs (168 atoms): 1,933 to 6,230 s each on 4 vCPUs (AMD EPYC, Intel Xeon).", "r²SCAN relaxation, 128 runs (168 atoms): 371 to 2,107 s each on 16 vCPUs (AMD EPYC, Intel Xeon).", "HSE06 single point, 4 runs (168 atoms): 621 to 896 s each on 16 vCPUs (AMD EPYC, Intel Xeon)."]}